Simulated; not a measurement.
{"formula": "BaAg2PdF6", "space_group": "C2/m", "property": "refractive index and optical absorption", "method": {"name": "r²SCAN by independent particles, moved to HSE06's gap, without excitons, local fields, phonons or spin–orbit coupling", "program": "dft", "known_error": "In our tests on 54 crystals with direct gaps over 1.2 eV, it missed the refractive index measured below the gap by 3% on average, while Abbe numbers were about a quarter too high, and absorption near the edge was often only half the measured."}, "notes": ["If this gap lies between the filled and the empty d levels of Pd, excitations within that shell can absorb light far below it.", "The onsets share the error of HSE06's gap. We have no test on such crystals, and in our tests on nine compounds of Pd, Pt or Ir without moments, none an oxide, fluoride or chloride, HSE06 missed the measured gap by 0.3 eV on average, either way.", "The remaining notes are on the crystal's structure and ground state.", "r²SCAN puts Cu's and Ag's filled d levels too high, so such a compound's gap is typically 1 to 2 eV too narrow, and can close."], "caution": "Some of these results are doubtful; see the notes after them.", "structure": {"cell": {"a": 9.145, "b": 5.772, "c": 6.689, "beta": 114.13}, "sites": [["Ag", "4i", 0.213, 0, 0.6998], ["Ba", "2a", 0, 0, 0], ["Pd", "2d", 0, 0.5, 0.5], ["F", "4e", 0.25, 0.25, 0], ["F", "8j", 0.0815, 0.2552, 0.3659]], "relaxed_in": "r²SCAN", "starting_structure": "a calculated one from the Alexandria database"}, "values": {"refractive_index_at_long_wavelengths": 1.68, "electronic_permittivity": 2.83, "refractive_index_at_589_nm": 1.7, "refractive_index_at_589_nm_by_polarisation": {"at 56° from a": 1.65, "along b": 1.72, "at 32° from c": 1.74}, "birefringence_at_long_wavelengths": 0.083, "birefringence_at_589_nm": 0.09, "abbe_number": 40, "onset_of_direct_absorption_at_1_per_μm_eV": 3.59, "onset_above_band_gap_eV": 0.3, "onset_of_direct_absorption_at_10_per_μm_eV": 6.47, "direct_absorption_at_589_nm_per_μm": 0, "efficiency_of_an_ideal_solar_cell_0.5_μm_thick_by_direct_absorption_percent": 0.6}, "ground_state": {"method": "r²SCAN", "program": "dft", "energy_above_hull_meV_per_atom": 66, "magnetic_order": "none"}, "notes_on_the_results": {"notes": ["Every transition is moved up by 1.82 eV, which makes the least direct gap 3.58 eV, as in HSE06. The band gap in HSE06 is 3.29 eV, and without phonons nothing is absorbed between the two.", "The transition across r²SCAN's least direct gap, at Γ, is weak: its Kane energy 2|p|²/m is 0.02 eV, as a mean over polarisations. No transition at that point up to 3.0 eV higher has a mean Kane energy of 1 eV.", "Some polarisation reaches 1 per μm at 3.58 eV, and at 4.12 eV all of them do, a spread of 0.53 eV. The first polarisation lies at 4° from c and the last nearly perpendicular to the ab plane, 11° apart. In between, the strongest absorption falls back to 0.36 per μm, at 3.86 eV.", "Up to 11 eV, the mean ε₂, smoothed by 0.1 eV, has peaks of 0.29 at 4.8 eV, 3.4 at 7.8 eV and 3.5 at 8.7 eV.", "The shift exceeds the gap that it corrects, so the strength of the absorption near the edge is uncertain."]}, "run_times": {"this_property": ["HSE06 single point with band energies (10 atoms, 60 k-points, bands at 5 k-points): 21 s on 16 vCPUs (AMD EPYC).", "r²SCAN single point with independent-particle optics (10 atoms, 100 k-points, 98 bands, k·p interpolation between the k-points): 50 s on 4 vCPUs (AMD EPYC).", "r²SCAN single point with independent-particle optics (10 atoms, 100 k-points, 1 k-point for the optics, 26 empty bands): 14 s on 4 vCPUs (AMD EPYC).", "Together these used 9.9 vCPU-minutes."]}}